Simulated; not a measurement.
{"formula": "SbBO3", "space_group": "Cc", "property": "spin–orbit splittings at the band edges", "method": {"name": "r²SCAN with spin–orbit coupling", "program": "dft", "known_error": "In our tests on 11 semiconductors with no atom heavier than tellurium, r²SCAN's split-off energies were typically 5% under the measured ones (in Carrier and Wei, arXiv:cond-mat/0403409), while its gaps are usually too narrow, and its spin splittings have had only one test against measurement (Sakano et al., arXiv:1205.3005)."}, "notes": ["The bands, and so the gap, were made self-consistent with spin–orbit coupling, with no atom moved.", "Coordinates of k are in the reciprocal axes of the conventional cell.", "The remaining notes are on the crystal's structure and ground state.", "The gap in r²SCAN+rVV10 is typically 20 to 30% too narrow, by our tests."], "structure": {"cell": {"a": 4.904, "b": 8.783, "c": 6.389, "beta": 96.12}, "sites": [["Sb", "4a", 0, 0.1587, 0], ["B", "4a", 0.0065, 0.473, 0.8324], ["O", "4a", 0.0665, 0.3219, 0.7949], ["O", "4a", 0.1972, 0.4188, 0.2935], ["O", "4a", 0.2555, 0.0073, 0.894]], "relaxed_in": "r²SCAN+rVV10", "starting_structure": "a calculated one from the Alexandria database"}, "values": {"r²SCAN_gap_without_the_coupling_eV": 3.97, "r²SCAN_gap_with_the_coupling_eV": 3.87, "valence_top_at": "near k = (0.31, 0.01, 0.25)", "conduction_bottom_at": "near k = (0.5, 0, 0)", "valence_spin_splitting_meV": 6, "conduction_spin_splitting_meV": 140}, "ground_state": {"method": "r²SCAN+rVV10", "program": "dft", "energy_above_hull_meV_per_atom": 93, "magnetic_order": "none"}, "notes_on_the_results": {"notes": ["Without the coupling, neither edge is a threefold level that lies clear of the other bands, so no split-off energy is given.", "Spins at the valence edge: the band's two branches lie 5.7 meV apart. The edge is a valley away from the k-points at which time reversal makes them meet, so it has no linear coefficient. Of such points the band comes nearest to the edge at Γ, 255 meV lower, near which its branches part by 2αk, with α of 0.05 eV Å roughly along [2 0 3], under 0.05 along [0 1 0], and next to nothing at right angles to both.", "Spins at the conduction edge: the band's two branches lie 141 meV apart, with their spins along [0 1 0]. The edge is a valley away from the k-points at which time reversal makes them meet, so it has no linear coefficient. Of such points the band comes nearest to the edge at the zone-boundary point k = (0.5, 0.5, 0), 129 meV higher, near which its branches part by 2αk, with α of 0.36 eV Å roughly along [2 3 0], 0.15 roughly along [0 0 1], and 0.09 at right angles to both.", "The remaining notes are on the crystal's structure and ground state.", "Another structure of this formula, one built by analogy with a form of BiBO₃, in space group P2_1/c, lies 59 meV per atom below the crystal."]}, "run_times": {"this_property": ["r²SCAN single point, 2 runs (10 atoms): 10 s (75 k-points) and 27 s (320 k-points) on 4 vCPUs (AMD EPYC).", "r²SCAN single point with band energies, 3 runs (10 atoms, 75 k-points): from 12 s (bands at 30 k-points) to 24 s (bands at 148 k-points) on 4 vCPUs (AMD EPYC), summing to 48 s.", "r²SCAN+SOC single point with band energies (10 atoms, 75 k-points, with a search for the band edges over many further k-points): 18 s on 16 vCPUs (AMD EPYC).", "Together these used 10 vCPU-minutes."]}}